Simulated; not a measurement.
{"formula": "C15H16N2O", "space_group": "Cc", "property": "electric field gradients and quadrupole couplings", "method": {"name": "r²SCAN+rVV10", "program": "dft", "known_error": "In our tests on 74 crystals, 83 quadrupole couplings of various elements lay typically 10% from the measured ones, and within 25% four times in five, though small ones can be far off."}, "notes": ["The gradients are for atoms at rest. Vzz is the tensor's principal value of largest size. A coupling is the size of eQVzz/h, for the isotope's tabulated quadrupole moment Q (Stone, IAEA, INDC(NDS)-0833, 2021). A site's number counts its element's sites in the structure's order.", "Our tests had no ²H, and no ¹⁴N in a molecule. Where water or a CH₃, NH₃ or NH₄ group turns, a measured coupling is an average, and can be far smaller.", "The remaining notes are on the crystal's structure and ground state.", "In a crystal of molecules, the gap in r²SCAN+rVV10 was typically 35 to 45% narrower than by G₀W₀ in our tests."], "caution": "Some of these results are doubtful; see the notes after them.", "structure": {"cell": {"a": 6.609, "b": 17.589, "c": 10.294, "beta": 106.25}, "sites": [["C", "4a", 0, 0.0009, 0], ["C", "4a", 0.0084, 0.2281, 0.9193], ["C", "4a", 0.0163, 0.4315, 0.7521], ["C", "4a", 0.0671, 0.4235, 0.2238], ["C", "4a", 0.0731, 0.2902, 0.733], ["C", "4a", 0.0983, 0.4987, 0.7079], ["C", "4a", 0.1108, 0.3713, 0.7073], ["C", "4a", 0.1824, 0.1842, 0.8832], ["C", "4a", 0.1771, 0.3722, 0.1671], ["C", "4a", 0.2412, 0.4748, 0.6355], ["C", "4a", 0.2663, 0.2402, 0.7969], ["C", "4a", 0.2862, 0.1592, 0.3283], ["C", "4a", 0.3169, 0.3975, 0.0955], ["C", "4a", 0.3533, 0.4742, 0.0778], ["C", "4a", 0.3632, 0.0767, 0.3333], ["H", "4a", 0.041, 0.0462, 0.4433], ["H", "4a", 0.1468, 0.0241, 0.0659], ["H", "4a", 0.1093, 0.1345, 0.8245], ["H", "4a", 0.1532, 0.3117, 0.176], ["H", "4a", 0.1621, 0.1694, 0.2339], ["H", "4a", 0.2246, 0.1722, 0.4136], ["H", "4a", 0.2264, 0.0397, 0.2937], ["H", "4a", 0.2991, 0.1634, 0.9734], ["H", "4a", 0.327, 0.2138, 0.7197], ["H", "4a", 0.3247, 0.3627, 0.5866], ["H", "4a", 0.3907, 0.2755, 0.861], ["H", "4a", 0.3983, 0.3561, 0.05], ["H", "4a", 0.4347, 0.0595, 0.4383], ["H", "4a", 0.4269, 0.4547, 0.4278], ["H", "4a", 0.4607, 0.0957, 0.7803], ["H", "4a", 0.4784, 0.2374, 0.1393], ["O", "4a", 0.4248, 0.287, 0.5094], ["N", "4a", 0.2458, 0.3967, 0.6366], ["N", "4a", 0.4564, 0.2124, 0.3344]], "relaxed_in": "r²SCAN+rVV10", "starting_structure": "a measured one from the Crystallography Open Database"}, "values": {"sites": {"C1": {"Vzz_1e21_V_per_m2": 0.73, "asymmetry": 0.27}, "C2": {"Vzz_1e21_V_per_m2": 3.45, "asymmetry": 0.51}, "C3": {"Vzz_1e21_V_per_m2": 0.98, "asymmetry": 0.5}, "C4": {"Vzz_1e21_V_per_m2": 2.29, "asymmetry": 0.24}, "C5": {"Vzz_1e21_V_per_m2": 2.53, "asymmetry": 0.14}, "C6": {"Vzz_1e21_V_per_m2": 1.96, "asymmetry": 0.31}, "C7": {"Vzz_1e21_V_per_m2": -2.1, "asymmetry": 0.35}, "C8": {"Vzz_1e21_V_per_m2": 0.78, "asymmetry": 0.85}, "C9": {"Vzz_1e21_V_per_m2": 2.35, "asymmetry": 0.16}, "C10": {"Vzz_1e21_V_per_m2": -2.48, "asymmetry": 0.11}, "C11": {"Vzz_1e21_V_per_m2": 1.04, "asymmetry": 0.94}, "C12": {"Vzz_1e21_V_per_m2": 3.1, "asymmetry": 0.29}, "C13": {"Vzz_1e21_V_per_m2": 1.92, "asymmetry": 0.41}, "C14": {"Vzz_1e21_V_per_m2": 2.32, "asymmetry": 0.35}, "C15": {"Vzz_1e21_V_per_m2": -0.85, "asymmetry": 0.94}, "H1": {"Vzz_1e21_V_per_m2": 2.86, "asymmetry": 0.04, "isotope": "2H", "quadrupole_coupling_size_MHz": 0.198, "highest_NQR_line_MHz": 0.15}, "H2": {"Vzz_1e21_V_per_m2": 2.74, "asymmetry": 0.03, "isotope": "2H", "quadrupole_coupling_size_MHz": 0.19, "highest_NQR_line_MHz": 0.144}, "H3": {"Vzz_1e21_V_per_m2": 2.67, "asymmetry": 0.02, "isotope": "2H", "quadrupole_coupling_size_MHz": 0.185, "highest_NQR_line_MHz": 0.139}, "H4": {"Vzz_1e21_V_per_m2": 2.89, "asymmetry": 0.09, "isotope": "2H", "quadrupole_coupling_size_MHz": 0.2, "highest_NQR_line_MHz": 0.154}, "H5": {"Vzz_1e21_V_per_m2": 2.58, "asymmetry": 0.06, "isotope": "2H", "quadrupole_coupling_size_MHz": 0.178, "highest_NQR_line_MHz": 0.136}, "H6": {"Vzz_1e21_V_per_m2": 2.74, "asymmetry": 0.05, "isotope": "2H", "quadrupole_coupling_size_MHz": 0.189, "highest_NQR_line_MHz": 0.144}, "H7": {"Vzz_1e21_V_per_m2": 2.71, "asymmetry": 0.03, "isotope": "2H", "quadrupole_coupling_size_MHz": 0.187, "highest_NQR_line_MHz": 0.142}, "H8": {"Vzz_1e21_V_per_m2": 2.78, "asymmetry": 0.02, "isotope": "2H", "quadrupole_coupling_size_MHz": 0.192, "highest_NQR_line_MHz": 0.145}, "H9": {"Vzz_1e21_V_per_m2": 2.77, "asymmetry": 0.01, "isotope": "2H", "quadrupole_coupling_size_MHz": 0.191, "highest_NQR_line_MHz": 0.144}, "H10": {"Vzz_1e21_V_per_m2": 2.97, "asymmetry": 0.18, "isotope": "2H", "quadrupole_coupling_size_MHz": 0.205, "highest_NQR_line_MHz": 0.163}, "H11": {"Vzz_1e21_V_per_m2": 2.78, "asymmetry": 0.02, "isotope": "2H", "quadrupole_coupling_size_MHz": 0.192, "highest_NQR_line_MHz": 0.145}, "H12": {"Vzz_1e21_V_per_m2": 2.92, "asymmetry": 0.09, "isotope": "2H", "quadrupole_coupling_size_MHz": 0.202, "highest_NQR_line_MHz": 0.156}, "H13": {"Vzz_1e21_V_per_m2": 2.69, "asymmetry": 0.03, "isotope": "2H", "quadrupole_coupling_size_MHz": 0.186, "highest_NQR_line_MHz": 0.14}, "H14": {"Vzz_1e21_V_per_m2": 2.75, "asymmetry": 0.04, "isotope": "2H", "quadrupole_coupling_size_MHz": 0.19, "highest_NQR_line_MHz": 0.145}, "H15": {"Vzz_1e21_V_per_m2": 2.93, "asymmetry": 0.07, "isotope": "2H", "quadrupole_coupling_size_MHz": 0.203, "highest_NQR_line_MHz": 0.156}, "H16": {"Vzz_1e21_V_per_m2": 2.57, "asymmetry": 0.03, "isotope": "2H", "quadrupole_coupling_size_MHz": 0.177, "highest_NQR_line_MHz": 0.134}, "O": {"Vzz_1e21_V_per_m2": -13.5, "asymmetry": 0.5, "isotope": "17O", "quadrupole_coupling_size_MHz": 8.34, "highest_NQR_line_MHz": 2.4}, "N1": {"Vzz_1e21_V_per_m2": -6.19, "asymmetry": 0.4, "Vzz_axis": "at 89° to the line to its nearest atom, an H", "isotope": "14N", "quadrupole_coupling_size_MHz": 3.06, "highest_NQR_line_MHz": 2.6}, "N2": {"Vzz_1e21_V_per_m2": -8.13, "asymmetry": 0.11, "Vzz_axis": "at 86° to its shortest bond (to C)", "isotope": "14N", "quadrupole_coupling_size_MHz": 4.02, "highest_NQR_line_MHz": 3.12}}}, "ground_state": {"method": "r²SCAN+rVV10", "program": "dft", "energy_above_hull_meV_per_atom": 125, "magnetic_order": "none"}, "notes_on_the_results": {"notes": ["By Löwdin's projections, N1's p orbital along the axis of Vzz holds 1.57 electrons, and the two across it 1.24 each on average; N2's p orbital along the axis of Vzz holds 1.57 electrons, and the two across it 1.18 each on average. These counts move charge from anions to cations, so they compare only between sites with like neighbours, and to about 0.03 electron. In our tests such counts followed large changes of a gradient, but not always those of about 10%.", "Where the asymmetry is near 1, Vzz's sign and axis say little.", "The remaining notes are on the crystal's structure and ground state.", "Its volume ends 6% smaller than in the measured structure from which it began. The calculation leaves out thermal and zero-point expansion."]}, "run_times": {"this_property": ["r²SCAN+rVV10 single point with electric field gradients (68 atoms, 80 k-points): 21 s on 16 vCPUs (AMD EPYC).", "r²SCAN+rVV10 single point (68 atoms, 80 k-points): 62 s on 16 vCPUs (Intel Xeon).", "Together these used 22 vCPU-minutes."]}}